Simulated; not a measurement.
{"property": "core-level binding energies and their shifts (XPS)", "surface": "Si(100)-(2×1), with one H on each dimer atom", "species": "NF3 (nitrogen trifluoride), after a reaction on the surface. It is split into FN (bonded to the surface's Si) and 2 × F (bonded to the surface's Si). Within the adsorbate 2 F–N bonds opened. Within the slab 2 Si–Si and 1 Si–H bonds opened and 1 Si–H bond formed.", "structure_from": "r²SCAN+rVV10 in our DFT code relaxed it, after a search with a learned potential. That search was for the whole adsorbate and met this product on the way, so other products may lie lower, and the barrier to it wasn't calculated. In that functional it lies at -7.10 eV from the clean slab and the free adsorbate.", "series": ["Core levels of the products of the adsorption of fluorinating gases on Si(100)-(2×1), with one H on each dimer atom, changing the gas", "Core levels of the products of the adsorption of the compounds MF3 on Si(100)-(2×1), with one H on each dimer atom, changing the central atom M", "Core levels of the products of the adsorption of NF3 on H-ended (100) faces, changing the semiconductor", "Core levels of the products of the adsorption of NF3 on H-ended Si, changing the face", "Core levels of the products of the adsorption of NF3 on the metals, nitrides and oxides that meet in selective deposition, changing the surface", "Core levels of the products of the adsorption of NF3 on Si(100), changing how the surface is ended"], "slab": "The slab was cut from the bulk crystal, with 7 atomic layers and an H-capped back. The lowest 2 layers and their H are held. Here its cell has 56 Si, 24 H, N and 3 F in all, on 1.18 nm², which makes 0.85 of the added species per nm². This is the flat monohydride, whereas a wafer that was last cleaned in HF is rougher and richer in H.", "definition": "A binding energy is the energy that takes one electron out of that atom's core shell, with the other electrons relaxed and the nuclei held, as in the main line of an X-ray photoelectron spectrum (XPS). It counts from the clean face's vacuum level, with the substrate's own lines held where they are on the clean face, as spectra are aligned in practice. A measured spectrum counts from the sample's Fermi level, and so lies several eV lower, so it's the distances between the lines here, the substrate's included, that compare with one. A shift is this line less the other, so that a positive one is a higher binding energy. Its initial-state part is the change in the depth of the shell's Kohn–Sham level without a hole, and its final-state part is the rest, which is negative where the hole is better screened. Satellites, multiplets and vibrations are left out.", "method": "Plane-wave PAW DFT in VASP 6.6.1, in r²SCAN, HSE06 and PBEsol, all on that one structure, with a cutoff of 450 eV, real-space projectors, Gaussian smearing of 0.05 eV, a shifted 2×2 mesh, and the Coulomb kernel cut off across the vacuum. The PAW files are Si_GW, H, N_GW and F. Each energy is the difference of two self-consistent total energies, with and without the hole (ΔSCF). The hole is spherical and has no spin, and the rest of the core is frozen. The runs have no spin. The electron leaves the slab. Our own classical correction turns the thin slab, with a hole in every cell, into a thick solid with one hole. It treats the hole as a charge in a layered dielectric (after Komsa and Pasquarello, Phys. Rev. Lett. 110, 095505, 2013), whose permittivity is the slab's own answer to a field in r²SCAN. With a hole the bands' fillings are held, with few or no empty bands, so VASP's warnings of too few bands and of their order are expected. The energy is minimised until a step gains under 3 meV, or for at most 16 steps (twice, if those still gain over 30), in PBEsol from the ground state's orbitals, and then in each other functional from the last one's. That aims at the state which grows out of the ground state, though where the hole pulls an empty level down, electrons can drift into it. HSE06 took one point of that mesh, plus r²SCAN's change from there to the whole mesh. Charges are Bader's, from critic2, and count the hole's own. They're only a rough guide to a shift, since a hole makes its atom's basin swell, and the border between two atoms of one element moves easily. So a species' gain of Bader electrons overstates what the hole draws from the slab, most of all where its atom is bonded to the surface. A bond here is a distance within about 0.4 Å of the sum of two covalent radii.", "scale": "The calculation gives only differences, so each functional is made to match one measured line of each element, which no shift depends on: F 1s at 694.31 eV in HF gas (as given by Beach, 1985); N 1s at 405.52 eV in NH3 gas (as given by Jana and Herbert, 2023); Si 2p3/2 at 107.1 eV in SiH4 gas (our estimate from the 107.3 eV that Ozaki et al., 2016 give for Si 2p, which we take for the doublet's centre).", "known_errors": "Our lab check was on bare and ended faces of Si, Ge, diamond and SiC, small organic molecules on Si and Ge, and bare III–V faces. r²SCAN missed 31 measured shifts between two lines of one element in one sample by 0.12 eV on average, or 25% of their mean size (HSE06 by 0.12 eV and PBEsol by 0.14 eV), and by 0.6 at most, and had the right sign in 24 of the 25 of 0.2 eV or more. It missed 6 distances between lines of unlike elements by 0.17 eV on average, or 0.06% (HSE06 by 0.16 eV and PBEsol by 0.24 eV), and by 0.3 at most. In a change of those from one species or surface to another it missed by 0.23 eV, or 25% of the changes' mean size. That met our own marks. On the molecules by which we chose the PAW files, r²SCAN's shifts differed on average from those of all-electron PySCF, whose whole core relaxes, by 0.03 eV for F (3%; 8 molecules; 0.01 eV in the final-state part alone), 0.04 eV for N (1%; 8 molecules; 0.02 eV in the final-state part alone) and 0.18 eV for Si (7%; 6 molecules; 0.11 eV in the final-state part alone). In tests on a few insulators and semiconductors, a line moved by 0.03 eV on average and 0.16 at most with the holes twice as far apart, at the same coverage (21 holes, in PBEsol); by 0.03 eV on average and 0.10 at most with a thicker slab (9 holes, in PBEsol); by 0.01 eV on average and 0.08 at most with a finer k-mesh (15 holes, in PBEsol); by 0.03 eV on average and 0.13 at most with a cutoff of 600 eV and exact projectors (9 holes, in r²SCAN). No shift of a surface species from a free molecule was checked against measurements, and such a one also has the error of the face's vacuum level. The lines are for this coverage, and include the field of the species in the other cells. In three PBEsol tests outside metals, a quarter of the coverage moved a line by 0.14 to 0.37 eV, or 14 to 27% of the species' change to the vacuum level. A line also depends on its structure: bonds 0.02 Å shorter moved one molecule's Hf 4f by 0.22 eV.", "substrate": {"about": "Its own lines are of a hole on one atom near the clean slab's middle, which is only 4 Å under its outermost atoms, moved by their initial-state shifts to the mean of that element's atoms there.", "binding_energy_eV": {"Si 2p3/2": {"r²SCAN": 103.85, "HSE06": 103.91, "PBEsol": 103.99}}, "standard_deviation_of_those_atoms'_levels_in_r²SCAN_eV": {"Si": 0.17}, "electronic_permittivity_in_the_slab's_middle_in_r²SCAN": 11.0, "change_of_the_vacuum_level_from_the_clean_face's_in_r²SCAN_eV": 0.47}, "lines": [{"line": "F 1s", "atom": "F1", "which_is": "F, bonded to Si of the surface", "atoms_like_it_with_itself": 2, "bond_lengths_ang": {"surface Si": [1.59]}, "height_over_the_clean_face's_outermost_heavy_atom_ang": 2.5, "binding_energy_eV": {"r²SCAN": 690.96, "HSE06": 690.87, "PBEsol": 690.87}, "shifts": [{"from": "free NF3's F bonded to N", "eV": {"r²SCAN": -3.84, "HSE06": -3.98, "PBEsol": -3.9}, "initial-state_part_in_r²SCAN_eV": -2.3, "final-state_part_in_r²SCAN_eV": -1.54}], "in_r²SCAN": {"bader_charge_without_and_with_the_hole_e": [-0.84, -0.03], "species'_gain_of_bader_electrons_with_the_hole": 0.17, "range_of_the_like_atoms'_initial-state_shifts_from_this_one_eV": [0.0, 0.08], "correction_for_the_hole's_images_already_included_eV": 2.78}}, {"line": "N 1s", "atom": "N2", "which_is": "N in FN, bonded to F, and to 2 Si of the surface", "atoms_like_it_with_itself": 1, "bond_lengths_ang": {"F": [1.47], "surface Si": [1.73, 1.77]}, "height_over_the_clean_face's_outermost_heavy_atom_ang": 0.2, "doubt": "Its energy was slow to settle, probably as electrons drifted into a level that the hole pulls down. So every functional's value may include some or all of that transfer, and a measured line may be split, or lie higher. ", "binding_energy_eV": {"r²SCAN": 403.74, "HSE06": 404.04, "PBEsol": 403.79}, "shifts": [{"from": "free NF3's N bonded to 3 F", "eV": {"r²SCAN": -10.47, "HSE06": -10.48, "PBEsol": -10.34}, "initial-state_part_in_r²SCAN_eV": -6.35, "final-state_part_in_r²SCAN_eV": -4.12}], "in_r²SCAN": {"bader_charge_without_and_with_the_hole_e": [-1.23, -1.01], "species'_gain_of_bader_electrons_with_the_hole": 0.55, "correction_for_the_hole's_images_already_included_eV": 2.34}}, {"line": "F 1s", "atom": "F3", "which_is": "F in FN, bonded to N", "atoms_like_it_with_itself": 1, "bond_lengths_ang": {"N": [1.47]}, "height_over_the_clean_face's_outermost_heavy_atom_ang": 1.1, "doubt": "Its energy was slow to settle, probably as electrons drifted into a level that the hole pulls down. So every functional's value may include some or all of that transfer, and a measured line may be split, or lie higher. ", "binding_energy_eV": {"r²SCAN": 689.71, "HSE06": 689.83, "PBEsol": 689.69}, "shifts": [{"from": "free NF3's F bonded to N", "eV": {"r²SCAN": -5.08, "HSE06": -5.02, "PBEsol": -5.08}, "initial-state_part_in_r²SCAN_eV": -1.53, "final-state_part_in_r²SCAN_eV": -3.55}], "in_r²SCAN": {"bader_charge_without_and_with_the_hole_e": [-0.38, 0.11], "species'_gain_of_bader_electrons_with_the_hole": 0.57, "correction_for_the_hole's_images_already_included_eV": 2.38}}, {"line": "Si 2p3/2", "atom": "Si4", "which_is": "surface Si bonded to Si, and to 2 F and N of the species", "atoms_like_it_with_itself": 1, "bond_lengths_ang": {"Si": [2.34], "species F": [1.59, 1.59], "species N": [1.73]}, "height_over_the_clean_face's_outermost_heavy_atom_ang": 1.2, "binding_energy_eV": {"r²SCAN": 106.91, "HSE06": 106.98, "PBEsol": 106.73}, "shifts": [{"from": "the substrate's own line", "eV": {"r²SCAN": 3.07, "HSE06": 3.07, "PBEsol": 2.74}, "initial-state_part_in_r²SCAN_eV": 1.6, "final-state_part_in_r²SCAN_eV": 1.47}], "in_r²SCAN": {"bader_charge_without_and_with_the_hole_e": [2.26, 2.08], "correction_for_the_hole's_images_already_included_eV": 2.53}}, {"line": "Si 2p3/2", "atom": "Si5", "which_is": "surface Si bonded to H and 3 Si", "atoms_like_it_with_itself": 1, "bond_lengths_ang": {"H": [1.47], "Si": [2.33, 2.34, 2.35]}, "height_over_the_clean_face's_outermost_heavy_atom_ang": -1.3, "binding_energy_eV": {"r²SCAN": 103.67, "HSE06": 103.71, "PBEsol": 103.77}, "shifts": [{"from": "the substrate's own line", "eV": {"r²SCAN": -0.18, "HSE06": -0.2, "PBEsol": -0.22}, "initial-state_part_in_r²SCAN_eV": -0.44, "final-state_part_in_r²SCAN_eV": 0.26}], "in_r²SCAN": {"bader_charge_without_and_with_the_hole_e": [0.59, -0.82], "correction_for_the_hole's_images_already_included_eV": 2.25}}, {"line": "Si 2p3/2", "atom": "Si6", "which_is": "surface Si bonded to 3 Si, and to N of the species", "atoms_like_it_with_itself": 1, "bond_lengths_ang": {"Si": [2.32, 2.35, 2.41], "species N": [1.77]}, "height_over_the_clean_face's_outermost_heavy_atom_ang": -1.2, "binding_energy_eV": {"r²SCAN": 104.58, "HSE06": 104.65, "PBEsol": 104.64}, "shifts": [{"from": "the substrate's own line", "eV": {"r²SCAN": 0.73, "HSE06": 0.74, "PBEsol": 0.65}, "initial-state_part_in_r²SCAN_eV": 0.46, "final-state_part_in_r²SCAN_eV": 0.27}], "in_r²SCAN": {"bader_charge_without_and_with_the_hole_e": [0.69, -0.4], "correction_for_the_hole's_images_already_included_eV": 2.26}}], "agreement_of_the_functionals": {"shifts_whose_sign_they_agree_on": 6, "shifts_whose_sign_they_disagree_on": 0, "their_mean_span": "0.13 eV, or 3% of the shifts' mean size"}, "clean_face's_top_atoms'_binding_energies_in_r²SCAN_eV": ["Si bonded to H and 3 Si, 0.0 Å deep: 104.12", "Si bonded to 4 Si, 1.2 Å deep: 103.87"], "structure": {"about": "In Å, with z along the outward normal. The atoms with lines are numbered, and the rest of the species and the slab's nearest atoms follow.", "cell_ang": [[10.872, 0.0, 0.0], [0.0, 10.872, 0.0], [0.0, 0.0, 22.0]], "atoms": ["F1 0.00 0.00 0.00", "N2 -0.82 1.32 -2.21", "F3 -1.76 2.05 -1.37", "Si4 0.52 0.89 -1.21", "Si5 1.10 3.77 -3.76", "Si6 -1.75 0.72 -3.60", "F 1.06 2.21 -0.52", "H 0.19 3.02 -2.88", "Si -2.70 -1.07 -2.47", "Si 2.88 4.55 -2.45", "Si -0.36 5.10 -5.00", "Si 2.16 -0.30 -2.37", "Si -0.32 -0.41 -5.09", "Si 2.31 2.29 -5.13", "Si -3.05 2.29 -4.87", "H -3.05 -0.63 -1.09", "H 2.91 -1.01 -1.30", "H 2.47 4.95 -1.08", "H -0.53 -3.08 -1.07", "H -3.19 5.14 -1.07"]}, "run_times": ["the ground state of a slab in VASP, in PBEsol and then r²SCAN, with its answer to a field (84 atoms): 494 s on 16 vCPUs (AMD EPYC).", "the ground state of a slab in VASP, in PBEsol and then r²SCAN and then HSE06 (84 atoms): 585 s on 16 vCPUs (AMD EPYC).", "a core hole of a slab in VASP, in PBEsol and then r²SCAN, 6 runs (84 atoms): 199 to 637 s each on 16 vCPUs (AMD EPYC).", "a core hole of a slab in VASP, in PBEsol and then r²SCAN and then HSE06, 6 runs (84 atoms): 452 to 1,410 s each on 16 vCPUs (AMD EPYC)."]}